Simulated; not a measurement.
{"material": "amorphous Co₅₀W₅₀", "nominal_atomic_percent": {"Co": 50, "W": 50}, "how_its_cells_were_made": "The learned potential PET-OMat-S 1.0 cooled 4 melts of about 100 atoms (starting temperature 2100 to 2400 K) at 17 to 19 K/ps, with its pressure corrected to DFT's, to 45% of their starting temperature, and then to 300 K in a few ps. VASP, in r²SCAN at one k-point, with collinear spin from a ferromagnetic start, then relaxed each glass's atoms and volume at 0 K. So fast a quench leaves more disorder than a real glass has, and the composition may really crystallise or unmix.", "cell": "Number 2 of 2. One cell's values scatter about the glass's.", "atoms_in_the_cell": {"Co": 50, "W": 50}, "structure": {"method": "A learned potential's quench, relaxed in r²SCAN by VASP.", "cubic_cell_side_angstrom": 11.022, "positions_angstrom": {"Co": [[7.19, 8.25, 3.74], [6.55, 0.13, 5.67], [0.18, 2.32, 11.01], [3.54, 8.53, 1.07], [7.68, 2.29, 5.72], [9.28, 0.3, 5.78], [4.62, 0.29, 3.98], [2.17, 3.1, 10.11], [0.35, 1.65, 8.63], [7.53, 7.86, 0.03], [7.64, 5.65, 1.08], [10.7, 4.59, 4.91], [5.92, 7.73, 7.58], [2.39, 0.87, 4.41], [10.05, 9.94, 1.75], [6.01, 2.08, 4.13], [1.77, 10.57, 7.95], [4.07, 6.3, 8.44], [6.27, 3.82, 0.07], [8.9, 6.1, 9.72], [5.03, 7.88, 10.0], [9.74, 2.71, 7.06], [6.73, 6.82, 5.5], [0.29, 6.63, 9.69], [5.11, 6.81, 3.71], [1.41, 5.1, 0.15], [3.13, 9.65, 10.17], [3.24, 5.08, 3.9], [9.95, 7.93, 8.09], [9.23, 9.41, 4.03], [3.11, 6.2, 1.62], [3.95, 2.41, 5.24], [5.94, 10.31, 7.93], [3.81, 0.06, 1.09], [9.23, 1.76, 9.6], [3.94, 5.17, 10.78], [0.89, 3.59, 6.67], [10.66, 0.03, 10.67], [1.02, 7.46, 0.9], [10.19, 5.65, 0.64], [8.07, 6.56, 7.48], [7.26, 5.92, 3.35], [8.23, 10.69, 10.48], [2.48, 3.9, 1.78], [3.93, 2.31, 2.89], [9.34, 5.02, 2.98], [2.66, 7.25, 10.17], [1.89, 0.64, 10.27], [2.67, 10.1, 3.01], [0.94, 9.1, 9.65]], "W": [[4.1, 2.4, 0.36], [7.68, 9.61, 1.71], [8.01, 9.06, 6.28], [8.24, 4.61, 5.56], [9.48, 6.92, 4.9], [5.61, 2.17, 7.14], [10.84, 3.32, 2.2], [9.9, 8.47, 10.71], [1.69, 3.19, 4.26], [7.91, 3.83, 8.42], [1.3, 6.44, 5.4], [1.76, 1.43, 1.79], [9.72, 2.4, 4.33], [5.59, 4.45, 4.71], [3.92, 6.82, 5.97], [1.36, 9.88, 1.06], [5.95, 5.18, 7.18], [6.42, 5.87, 9.74], [5.1, 4.49, 2.08], [4.19, 0.64, 9.26], [5.73, 10.05, 10.86], [2.65, 2.2, 7.81], [0.44, 8.5, 3.46], [9.27, 1.26, 1.4], [10.09, 10.44, 8.34], [10.62, 4.04, 9.32], [10.34, 5.58, 7.28], [9.3, 7.4, 2.17], [2.01, 5.05, 8.59], [2.96, 7.75, 3.45], [5.26, 9.04, 5.41], [6.64, 1.6, 9.95], [5.23, 9.47, 2.65], [4.71, 3.66, 9.03], [7.7, 8.75, 8.9], [0.07, 0.22, 3.65], [7.91, 0.43, 3.63], [3.81, 8.93, 7.95], [7.92, 0.77, 7.75], [8.71, 3.63, 0.22], [2.29, 9.39, 5.49], [10.82, 9.24, 6.03], [3.93, 0.24, 6.41], [0.71, 0.97, 6.16], [3.36, 4.34, 6.47], [7.6, 3.31, 2.7], [5.65, 7.18, 1.37], [6.24, 1.22, 1.55], [0.78, 5.85, 2.83], [1.54, 7.63, 7.68]]}}, "density": {"method": "The volume that VASP's r²SCAN gave after the learned potential's quench.", "known_error": "Against 31 measured amorphous metals it was 3% high on average, and its root-mean-square error in a change was 9%.", "g_per_cm3": 15.1}}